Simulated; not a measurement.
{"molecule": "Co(OAc)2", "what": "How bis(acetato)cobalt ionises, takes up an electron and breaks into ions, in the gas", "formula": "C4H6CoO4", "ligands": {"OAc": "acetato"}, "about": "Each species is calculated as one molecule in vacuum, in its lowest form found. Molecules are chosen to fill series, and some have never been made.", "series": ["The ions of M(OAc)2, in the gas", "The ions of CoX2, in the gas", "The ions of Co(OAc)ₙ, in the gas", "Ions by the loss of OAc from M(OAc)2, in the gas", "Ions by the loss of X from CoX2, in the gas", "Ions by the loss of OAc from Co(OAc)ₙ, in the gas"], "method": {"program": "PySCF 2.15.1, with density fitting. Our own code converges most of its orbitals, by direct minimisation, moves the atoms, and does some of its sums in a faster order.", "structures": "Relaxed in ωB97X-D3(BJ) and def2-TZVP (def2-SVP on C and H past 12 atoms), with core potentials beyond Kr, and with diffuse s and p functions for an anion. Differences of its forces gave the harmonic vibrations. Hirshfeld's charges and spins rest on spherical, spin-restricted Hartree–Fock atoms in their ground configurations, with fractional fillings.", "search": "A neutral's shapes, conformers and spins were searched with the learned potential OrbMol-v2, and then with DFT. Each ion was relaxed in its likely spins, first in def2-SVP, from the neutral's structure, from forms that the potential proposed and, with up to 8 atoms, from stretched and bent ones. It's the lowest form that any start reached, even if its bonds changed. Other isomers weren't searched for, and may lie lower.", "energies": "Differences of single points on those structures, with all electrons and scalar relativity (X2C), in x2c-TZVPPall with diffuse s, p and d functions (on H, x2c-TZVPall with a diffuse s). Each electronic state is the lowest found in ωB97X-D3(BJ), and the other methods start from it. Open shells are unrestricted, and so is a singlet where that was found to lower it. The main method is ωB97M-V, whose VV10 term is added after convergence, and B2GP-PLYP is a double hybrid. Each species has the spin that is lowest in ωB97M-V, unless all three other functionals put another lower. PBE0, and r²SCAN more so, tend to spread a hole or an extra electron too widely, which makes such ions too stable. An anion counts only if it holds its electron, in ωB97M-V and at its own structure, since the energy of one that doesn't depends on the basis.", "shared_terms": "Every method's value includes the same spin–orbit shift, from two-component X2C with Boettger's screening, in a split-valence basis, with 30% exact and 70% non-collinear Slater exchange, whose spin part is scaled where a transition metal's spin would otherwise change. In tests that scaling itself lowered a state by up to 0.14 eV (2% of an ionisation energy), and which states had it isn't recorded. The shift can also miss much of a degenerate level's lowering, which matters most in small radicals of heavy metals. Adiabatic values and thresholds are for 0 K, with the same unscaled zero-point energies. Vertical ones have none. An affinity is positive where the anion lies below the neutral.", "neutrals_whose_search_was_refined_in_PBE0-D3(BJ)_in_dft": ["Co(OAc)2", "Co(OAc)", "OAc"]}, "checks_against_measurements": ["On 24 measured vertical ionisation energies of transition metals' compounds (d⁰ and d¹⁰ halides and oxides, metallocenes and two carbonyls), ωB97M-V is off by a mean of 0.22 eV (2.3%), which passes the limit of 5% that was set beforehand, as do its trends. It had no case like this one, so this counts as unchecked.", "On 23 measured adiabatic ionisation energies of transition metals' compounds (small oxides, carbonyls, Cp compounds and three monofluorides), ωB97M-V is off by a mean of 0.22 eV (2.9%), which passes the limit of 5% that was set beforehand, as do its trends. It had no case like this one, so this counts as unchecked.", "On 36 measured adiabatic electron affinities of transition metals' compounds (mostly oxides and carbonyls, with only two halides), ωB97M-V is off by a mean of 0.20 eV (9.8%), which passes the limit of 12% that was set beforehand, as do its trends. It had no case like this one, so this counts as unchecked.", "On 14 measured vertical detachment energies (two thirds of them of metal halides' closed-shell anions), ωB97M-V is off by a mean of 0.13 eV (2.7%), but that is too few to judge. It gave no value for 1 more. Its mean signed error is -2.0%, and its largest is 0.22 eV. Its differences between related molecules are 17% off, and 5 of the 5 that are clearly not zero have the right sign. The other methods' mean errors are PBE0-D3(BJ) 11.1% on 14, r²SCAN-D4 15.0% on 14, B2GP-PLYP-D3(BJ) 5.4% on 14, CCSD(T) 1.2% on 14.", "On 16 measured thresholds of dissociative ionisation (of halomethanes, three hydrides and three carbonyls), ωB97M-V is off by a mean of 0.25 eV (2.1%), which passes the limit of 3% that was set beforehand, as do its trends. It had no case like this one, so this counts as unchecked.", "Vertical affinities and the other thresholds have no check of their own."], "check_of_the_search": "120 of these molecules, of up to 25 atoms, were drawn at random and calculated again from other starts, with twice the search. Of 63 main-group ones, 59 kept their ionisation energies and adiabatic affinity within 0.05 eV (about 0.5% of an ionisation energy), and in 1 a value changed by over 0.2 eV or only one search found the ion. Of 57 with a transition metal, 54 kept their ionisation energies and adiabatic affinity within 0.05 eV (about 0.5% of an ionisation energy), and in none a value changed by over 0.2 eV or only one search found the ion.", "check_in_a_second_code": "Psi4 1.11 repeated ωB97M-V's single points for 56 small molecules drawn at random, from its own first guess and with no search for the electronic state. Of 99 adiabatic ionisation energies and affinities, 88 agree within 0.02 eV (about 0.2% of an ionisation energy, or 1% of an affinity), and 9 differ by over 0.1 eV. In 8 of those Psi4's total energies are the higher, as they would be if it stopped in a higher state. The median difference is 0.3 meV. ", "doubts": ["Some of these results are doubtful; see the notes after them."], "ionisation": {"vertical_ionisation_energy": {"eV": {"ωB97M-V": 9.73, "PBE0-D3(BJ)": 9.34, "r²SCAN-D4": 8.83, "B2GP-PLYP-D3(BJ)": 9.85}, "agreement": "They agree on its sign, and span 1.02 eV (10% of ωB97M-V's).", "of_which_eV": {"spin–orbit": 0.0}}, "adiabatic_ionisation_energy": {"eV": {"ωB97M-V": 8.85, "PBE0-D3(BJ)": 8.54, "r²SCAN-D4": 7.96, "B2GP-PLYP-D3(BJ)": 8.86}, "agreement": "They agree on its sign, and span 0.90 eV (10% of ωB97M-V's).", "of_which_eV": {"zero-point": 0.04, "spin–orbit": 0.0}}, "the_ion's_relaxation_from_the_neutral's_structure_in_ωB97M-V_eV": -0.92, "the_orbital_that_is_emptied_in_ωB97M-V": {"percent_on": {"Co 3d": 90, "Co 4s": 5}, "rms_radius_Å": 0.9, "without_that_electron_it_is_a": "quintet"}}, "attachment": {"vertical_electron_affinity": {"eV": {"ωB97M-V": 0.23, "PBE0-D3(BJ)": 0.19, "r²SCAN-D4": 0.46, "B2GP-PLYP-D3(BJ)": 0.5}, "agreement": "They agree on its sign, and span 0.31 eV (135% of ωB97M-V's).", "of_which_eV": {"spin–orbit": 0.0}}, "adiabatic_electron_affinity": {"the_ion_is": "rearranged", "eV": {"ωB97M-V": 1.04, "PBE0-D3(BJ)": 0.99, "r²SCAN-D4": 1.14, "B2GP-PLYP-D3(BJ)": 0.99}, "agreement": "They agree on its sign, and span 0.15 eV (14% of ωB97M-V's).", "of_which_eV": {"zero-point": 0.04, "spin–orbit": 0.0}}, "anion's_vertical_detachment_energy": {"the_ion_is": "rearranged", "eV": {"ωB97M-V": 2.34, "PBE0-D3(BJ)": 2.19, "r²SCAN-D4": 2.4, "B2GP-PLYP-D3(BJ)": 2.18}, "agreement": "They agree on its sign, and span 0.22 eV (9% of ωB97M-V's).", "of_which_eV": {"spin–orbit": 0.0}}, "the_ion's_relaxation_from_the_neutral's_structure_in_ωB97M-V_eV": -0.77, "the_extra_electron's_orbital_in_the_relaxed_anion_in_ωB97M-V": {"percent_on": {"Co 3d": 64, "Co 4s": 29, "O 2p": 5}, "rms_radius_Å": 1.3, "without_that_electron_it_is_a": "quartet"}, "notes": ["Co(OAc)2⁻ has 2 stretched or broken Co–O bonds (2.91 Å).", "A spectrum is unlikely to show the adiabatic value, since that form is so unlike the neutral, and a barrier may lie between them.", "In the search's def2-SVP, the lowest form with the neutral's bonds is a singlet 0.7 eV higher, which may not be a minimum."]}, "breaking": {"a_threshold_is": "The least energy that an electron has to bring, for two parts at rest in their lowest forms. An ion can appear later than that, since no barrier or rate of breaking is calculated, and attachment happens only at the molecule's resonances, which aren't calculated either. A negative threshold means that the step gives out energy. To break a bond into neutrals or an ion pair, an electron usually has to excite the molecule first, which can take several eV more than the energy given. Only the breaks that are listed were calculated, and another, such as one within a ligand or the loss of H2 or HX, may need less.", "breaks": [{"parts": [{"species": "Co(OAc)", "name": "(acetato)cobalt", "spins": {"Co(OAc)": "triplet", "Co(OAc)⁺": "quartet", "Co(OAc)⁻": "quartet"}, "in_ωB97M-V_eV": {"adiabatic ionisation energy": 7.3, "adiabatic electron affinity, to Co(OAc)⁻ (rearranged)": 1.08}, "notes": ["Co(OAc)⁻ has 1 stretched or broken Co–O bond (3.17 Å).", "In the search's def2-SVP, the lowest form with the neutral's bonds is a quartet 0.1 eV higher, which may not be a minimum."]}, {"species": "OAc", "name": "the neutral radical of the acetato ligand", "spins": {"OAc": "doublet", "OAc⁺": "singlet", "OAc⁻": "singlet"}, "in_ωB97M-V_eV": {"adiabatic ionisation energy, to OAc⁺ (rearranged)": 7.61, "adiabatic electron affinity": 3.23}, "notes": ["OAc⁺ has 1 stretched or broken C–C bond (2.47 Å) and 1 new C–O contact at a bonding distance (1.56 Å).", "In the search's def2-SVP, the lowest form with the neutral's bonds is a triplet 3.3 eV higher, which may not be a minimum."]}], "thresholds": [{"bond dissociation energy at 0 K": "Co(OAc)2 → Co(OAc) + OAc", "eV": {"ωB97M-V": 4.88, "PBE0-D3(BJ)": 4.73, "r²SCAN-D4": 4.59, "B2GP-PLYP-D3(BJ)": 5.18}, "agreement": "They agree on its sign, and span 0.59 eV (12% of ωB97M-V's).", "of_which_eV": {"zero-point": -0.12, "spin–orbit": -0.05}}, {"dissociative ionisation": "e⁻ + Co(OAc)2 → Co(OAc)⁺ + OAc + 2 e⁻", "eV": {"ωB97M-V": 12.18, "PBE0-D3(BJ)": 11.88, "r²SCAN-D4": 11.82, "B2GP-PLYP-D3(BJ)": 12.13}, "agreement": "They agree on its sign, and span 0.36 eV (3% of ωB97M-V's).", "of_which_eV": {"zero-point": -0.11, "spin–orbit": 0.0}, "dissociation_energy_of_Co(OAc)2⁺_into_these_in_ωB97M-V_eV": 3.34}, {"dissociative ionisation": "e⁻ + Co(OAc)2 → Co(OAc) + OAc⁺ (rearranged) + 2 e⁻", "eV": {"ωB97M-V": 12.49, "PBE0-D3(BJ)": 12.61, "r²SCAN-D4": 12.61, "B2GP-PLYP-D3(BJ)": 12.8}, "agreement": "They agree on its sign, and span 0.31 eV (2% of ωB97M-V's).", "of_which_eV": {"zero-point": -0.02, "spin–orbit": -0.05}, "dissociation_energy_of_Co(OAc)2⁺_into_these_in_ωB97M-V_eV": 3.64}, {"dissociative attachment": "e⁻ + Co(OAc)2 → Co(OAc)⁻ (rearranged) + OAc", "eV": {"ωB97M-V": 3.8, "PBE0-D3(BJ)": 3.54, "r²SCAN-D4": 3.36, "B2GP-PLYP-D3(BJ)": 3.78}, "agreement": "They agree on its sign, and span 0.44 eV (12% of ωB97M-V's).", "of_which_eV": {"zero-point": -0.15, "spin–orbit": 0.0}, "dissociation_energy_of_Co(OAc)2⁻_into_these_in_ωB97M-V_eV": 4.84}, {"dissociative attachment": "e⁻ + Co(OAc)2 → Co(OAc) + OAc⁻", "eV": {"ωB97M-V": 1.65, "PBE0-D3(BJ)": 1.72, "r²SCAN-D4": 1.72, "B2GP-PLYP-D3(BJ)": 2.02}, "agreement": "They agree on its sign, and span 0.37 eV (22% of ωB97M-V's).", "of_which_eV": {"zero-point": -0.09, "spin–orbit": -0.05}, "dissociation_energy_of_Co(OAc)2⁻_into_these_in_ωB97M-V_eV": 2.69}, {"ion pair": "e⁻ + Co(OAc)2 → Co(OAc)⁺ + OAc⁻ + e⁻", "eV": {"ωB97M-V": 8.95, "PBE0-D3(BJ)": 8.87, "r²SCAN-D4": 8.95, "B2GP-PLYP-D3(BJ)": 8.96}, "agreement": "They agree on its sign, and span 0.09 eV (1% of ωB97M-V's).", "of_which_eV": {"zero-point": -0.08, "spin–orbit": 0.0}}]}], "notes": ["In ωB97M-V the lowest dissociative ionisation here is e⁻ + Co(OAc)2 → Co(OAc)⁺ + OAc + 2 e⁻, at 12.18 eV. It's the lowest in the other methods too.", "In ωB97M-V the lowest dissociative attachment here is e⁻ + Co(OAc)2 → Co(OAc) + OAc⁻, at 1.65 eV. It's the lowest in the other methods too."]}, "structures": [{"species": "Co(OAc)2", "spin": "quartet", "⟨S²⟩_in_ωB97M-V": 3.76, "spins_relaxed": ["doublet", "quartet"], "electronic_energies_of_other_low_spins_over_this_one_eV": {"doublet": {"ωB97M-V": 0.47, "PBE0-D3(BJ)": 0.55, "r²SCAN-D4": 0.21, "B2GP-PLYP-D3(BJ)": 0.69}}, "in_ωB97X-D3(BJ)": {"parts": [{"part": "Co", "count": 1, "Hirshfeld_charge_e": 0.5, "Hirshfeld_spin": 2.71}, {"part": "OAc", "count": 2, "distances_Å": {"Co–O": [2.023, 2.024]}, "Hirshfeld_charge_e": -0.25, "Hirshfeld_spin": 0.14}], "angles_degrees": {"O–Co–O": [65, 135, 136]}, "zero_point_energy_eV": 2.802, "atoms_Å": "Co 0.000 0.000 0.000; O 1.723 0.506 -0.930; C 1.050 0.705 -1.994; C 1.723 1.116 -3.271; O -0.209 0.513 -1.947; H 2.643 1.674 -3.056; H 1.036 1.705 -3.892; H 1.991 0.202 -3.823; O -0.610 -1.565 1.130; C -1.065 -0.729 1.978; C -1.776 -1.191 3.215; O -0.923 0.512 1.726; H -1.650 -0.460 4.024; H -1.417 -2.183 3.516; H -2.850 -1.266 2.981"}}, {"species": "Co(OAc)2⁺", "spin": "triplet", "⟨S²⟩_in_ωB97M-V": 2.05, "spins_relaxed": ["singlet", "triplet", "quintet", "septet"], "electronic_energies_of_other_low_spins_over_this_one_eV": {"quintet": {"ωB97M-V": 0.57, "PBE0-D3(BJ)": 0.51, "r²SCAN-D4": 0.63, "B2GP-PLYP-D3(BJ)": 0.71}}, "starts_relaxed": {"by the learned potential": 80, "by DFT": 7}, "in_ωB97X-D3(BJ)": {"parts": [{"part": "Co", "count": 1, "Hirshfeld_charge_e": 0.69, "Hirshfeld_spin": 2.01}, {"part": "OAc", "count": 2, "distances_Å": {"Co–O": [1.863, 1.863]}, "Hirshfeld_charge_e": 0.16, "Hirshfeld_spin": -0.01}], "angles_degrees": {"O–Co–O": [69, 110, 111, 180]}, "zero_point_energy_eV": 2.838, "atoms_Å": "Co 0.000 0.000 0.000; O -0.430 1.640 0.772; C -1.629 1.537 0.311; C -2.699 2.527 0.536; O -1.776 0.441 -0.350; H -2.266 3.523 0.696; H -3.405 2.518 -0.306; H -3.243 2.229 1.449; O 1.777 -0.440 0.347; C 1.629 -1.537 -0.311; C 2.697 -2.529 -0.538; O 0.428 -1.641 -0.769; H 2.267 -3.539 -0.587; H 3.161 -2.304 -1.514; H 3.462 -2.450 0.245"}}, {"species": "Co(OAc)2⁻", "spin": "triplet", "⟨S²⟩_in_ωB97M-V": 2.04, "spins_relaxed": ["singlet", "triplet", "quintet"], "starts_relaxed": {"by the learned potential": 44, "by DFT": 5}, "in_ωB97X-D3(BJ)": {"parts": [{"part": "Co", "count": 1, "Hirshfeld_charge_e": 0.11, "Hirshfeld_spin": 1.94}, {"part": "OAc", "count": 2, "distances_Å": {"Co–O": [1.925, 2.907]}, "Hirshfeld_charge_e": -0.56, "Hirshfeld_spin": 0.03}], "angles_degrees": {"O–Co–O": [50, 51, 129, 130, 180]}, "zero_point_energy_eV": 2.758, "atoms_Å": "Co 0.000 0.000 0.000; O -0.697 1.880 -2.105; C -1.201 2.220 -1.030; C -2.062 3.481 -0.945; O -1.077 1.593 0.090; H -3.078 3.208 -0.619; H -1.647 4.161 -0.185; H -2.109 3.990 -1.918; O 1.076 -1.593 -0.089; C 1.210 -2.218 1.032; C 2.073 -3.477 0.942; O 0.714 -1.877 2.110; H 1.658 -4.157 0.181; H 3.088 -3.200 0.613; H 2.125 -3.987 1.913"}}], "notes_on_the_results": {"doubts": ["In B2GP-PLYP-D3(BJ), Co(OAc)2⁺ slid away from the electronic state that it started in.", "In the reference determinant of B2GP-PLYP-D3(BJ), Co(OAc)2⁻ is a mixture of spins (⟨S²⟩ is 2.39, against 2.00 for a pure triplet), which makes B2GP-PLYP-D3(BJ) less sure.", "In the reference determinant of B2GP-PLYP-D3(BJ), Co(OAc) is a mixture of spins (⟨S²⟩ is 2.97, against 2.00 for a pure triplet), which makes B2GP-PLYP-D3(BJ) less sure.", "In B2GP-PLYP-D3(BJ), Co(OAc) slid away from the electronic state that it started in.", "In ωB97M-V, Co(OAc)2⁺ at the neutral's structure slid away from the electronic state that it started in."]}, "run_times": ["ωB97X-D3(BJ) relaxations of a neutral species, with its vibrations, and its single points in four functionals and with spin–orbit coupling, and its ions at that structure, its Hartree–Fock orbitals and its dipole in small fields, in PySCF (15 atoms): 3,145 s on 8 vCPUs (AMD EPYC).", "search over the ions' shapes, conformers and spins, with the learned potential OrbMol-v2, 3 runs (7 to 15 atoms): 28 to 185 s each on 4 vCPUs (AMD EPYC).", "ωB97X-D3(BJ) relaxations of a cation, with its vibrations, and its single points in four functionals and with spin–orbit coupling, in PySCF (15 atoms): 3,478 s on 8 vCPUs (AMD EPYC).", "ωB97X-D3(BJ) relaxations of an anion, with its vibrations, and its single points in four functionals and with spin–orbit coupling, in PySCF (15 atoms): 4,552 s on 8 vCPUs (AMD EPYC).", "ωB97X-D3(BJ) relaxations of a neutral species, with its vibrations, and its single points in four functionals and with spin–orbit coupling, and its ions at that structure, its Hartree–Fock orbitals and its dipole in small fields, in PySCF, 2 runs (7 to 8 atoms): 346 to 2,151 s each on 4 vCPUs (AMD EPYC).", "ωB97X-D3(BJ) relaxations of a cation, with its vibrations, and its single points in four functionals and with spin–orbit coupling, in PySCF, 2 runs (7 to 8 atoms): 206 to 1,429 s each on 4 vCPUs (AMD EPYC).", "ωB97X-D3(BJ) relaxations of an anion, with its vibrations, and its single points in four functionals and with spin–orbit coupling, in PySCF, 2 runs (7 to 8 atoms): 265 to 2,352 s each on 4 vCPUs (AMD EPYC)."]}